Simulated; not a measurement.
{"formula": "Al2GeO4F2", "space_group": "Pnma", "property": "effective masses", "method": {"name": "r²SCAN without spin–orbit coupling or phonons, as the bare bands' conductivity masses, averaged over each edge's carriers at 300 K", "program": "The DFT code and BoltzTraP2 26.3.1", "known_error": "In our tests against HSE06 with spin–orbit coupling, r²SCAN's mean masses were 8% off for the electrons of 12 semiconductors and 13% off for the holes of nine, which were mostly too light."}, "notes": ["A carrier's mass is the harmonic mean over directions.", "The distance to the next band is the least at one k-point, among the states within 0.1 eV of the edge.", "The remaining notes are on the crystal's structure and ground state.", "The gap in r²SCAN is typically 20 to 30% too narrow, by our tests."], "structure": {"cell": {"a": 8.988, "b": 8.529, "c": 4.758}, "sites": [["Al", "8d", 0.131, 0.082, 0.093], ["Ge", "4c", 0.4399, 0.25, 0.9003], ["O", "4c", 0.0345, 0.25, 0.2786], ["O", "4c", 0.2462, 0.25, 0.9563], ["O", "8d", 0.0088, 0.5838, 0.2063], ["F", "8d", 0.249, 0.5534, 0.8959]], "relaxed_in": "r²SCAN", "starting_structure": "a measured one from the Crystallography Open Database"}, "values": {"electron_mass_mₑ": 0.46, "electron_masses_by_direction_mₑ": {"along c": 0.44, "along a": 0.47, "along b": 0.49}, "electron_density_of_states_mass_mₑ": 0.46, "effective_density_of_conduction_states_at_300_K_per_cm3": 7.7e+18, "conduction_bottom_at": "Γ", "distance_to_the_next_conduction_band_eV": 1.44, "hole_mass_mₑ": 2.5, "hole_masses_by_direction_mₑ": {"along c": 1.3, "along b": 4.1, "along a": 5.4}, "hole_density_of_states_mass_mₑ": 2.9, "effective_density_of_valence_states_at_300_K_per_cm3": 1.2e+20, "valence_top_at": "Γ", "distance_to_the_next_valence_band_eV": 0.0}, "ground_state": {"method": "r²SCAN", "program": "dft", "energy_above_hull_meV_per_atom": 0, "magnetic_order": "none"}, "run_times": {"this_property": ["r²SCAN single point with band energies, 5 runs (36 atoms, 24 k-points): from 13 s (bands at 39 k-points) to 35 s (bands at 320 k-points) on 16 vCPUs (AMD EPYC), summing to 2.0 min.", "BoltzTraP2, band interpolation and Boltzmann transport (36 atoms, 5 bands, 305 irreducible k-points): 3 s on 4 vCPUs (AMD EPYC).", "Together these used 33 vCPU-minutes."]}}